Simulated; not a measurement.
{"formula": "ErNi4B", "space_group": "P6/mmm", "property": "orbital make-up of the electronic states", "method": {"name": "r²SCAN, with Löwdin's projections of the states", "program": "our DFT code", "known_error": "In our tests on 61 crystals, our DFT code and VASP agreed within 0.05 eV on a centre and 1 point on a share nine times in ten, but another choice of orbitals often changes a share by 10 to 60% of itself, and typically moves a centre by 0.1 eV, or by 0.3 for an early metal's d and 0.7 for a metal's p."}, "notes": ["Our DFT code projects the states on free atoms' orbitals, made orthogonal by Löwdin's method, and our own script averages over energy, so counts and shares are approximate.", "A shell's centre is the mean energy of the middle 80% of its filled states, over all its element's atoms, and its marks are the means around their 10% and 90% points. Its count includes its share of the bonds, so a formally empty shell has one too.", "Energies are from the Fermi level, and states are counted down to −12 eV, or −17 for Er 5d and B 2p. A shell may have gaps between its marks, so its centre is a mean and needn't be a level. Weight in a distant band can pull a mark far out, and the centre too.", "Densities of states are of both spins, and are converged to about 5%, except beside narrow peaks and in dips. Those at the Fermi level are averaged over about 0.1 eV, so beside a steep edge they take in its tail.", "The rest of the states lies in shells that aren't named, such as most elements' outer s, or in no orbital, as between the atoms. Most metals' empty p shells aren't projected on, so their neighbours' counts and shares take in part of that weight.", "The d shell of Er is wide enough to take in part of the neighbours' states, so its weight in the filled states and at the Fermi level can be too high.", "The remaining notes are on the crystal's structure and ground state.", "Er is calculated as trivalent, with its 4f electrons held in the core, so their moment and levels are left out. Its PAW file is pslibrary's, regenerated with an added f projector that was set by agreement with VASP."], "structure": {"cell": {"a": 4.905, "c": 6.877}, "sites": [["Er", "1a", 0, 0, 0], ["Er", "1b", 0, 0, 0.5], ["Ni", "2c", "1/3", "2/3", 0], ["Ni", "6i", 0.5, 0, 0.2911], ["B", "2d", "1/3", "2/3", 0.5]], "relaxed_in": "r²SCAN", "starting_structure": "a calculated one from the Materials Project"}, "values": {"filled_shells": {"Er 5d": {"electrons_per_atom": 2.3, "centre_eV": -3.08, "lower_mark_eV": -6.7, "upper_mark_eV": -0.9}, "Ni 3d": {"electrons_per_atom": 8.8, "centre_eV": -2.19, "lower_mark_eV": -4.0, "upper_mark_eV": -0.7}, "B 2p": {"electrons_per_atom": 2.7, "centre_eV": -4.59, "lower_mark_eV": -6.9, "upper_mark_eV": -1.5}}, "states_at_the_fermi_level_per_eV_per_atom": 0.37, "mean_states_per_eV_per_atom_in_ranges_from_the_fermi_level": {"−1.5 to 0 eV": 1.32, "−0.3 to 0 eV": 0.39, "0 to 0.3 eV": 0.44, "0 to 1.5 eV": 0.51}, "shares_at_the_fermi_level_percent": {"Ni 3d": 62, "Er 5d": 12, "B 2p": 10, "the rest": 16}, "states_at_the_fermi_level_per_eV_per_atom_of_its_element": {"Er 5d": 0.27, "Ni 3d": 0.35, "B 2p": 0.23}}, "ground_state": {"method": "r²SCAN", "program": "our DFT code", "energy_above_hull_meV_per_atom": 0, "magnetic_order_without_4f_moments": "none"}, "notes_on_the_results": {"notes": ["Within 1.5 eV of the Fermi level the density of states, per eV and atom and averaged over about 0.1 eV, is highest (2.14) at the lower end of that range. Within 1.5 eV of the Fermi level it is lowest (0.36) at +0.80 eV."]}, "run_times": {"this_property": ["Our DFT code, r²SCAN single point with density of states (12 atoms, 405 k-points, 2,560-point k-mesh for the density of states): 33 s on 16 vCPUs (AMD EPYC)."]}}